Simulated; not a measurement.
{"material": "amorphous Si₈₃B₁₇ oxide", "family": "silicate glasses and oxynitrides", "design": {"base": "Si", "second": "B", "second_percent": 17, "third": null, "third_percent": 0, "fourth": null, "fourth_percent": 0, "nitrogen": 0}, "nominal_atomic_percent": {"B": 5.83, "O": 65.69, "Si": 28.47}, "method": "One cell of this glass, which learned potentials quenched from the melt and DFT then relaxed. One cell's values scatter about the glass's. Springs kept the hot anions from pairing. So fast a quench leaves more disorder than a real glass has, and the composition may really crystallise or unmix. VASP then calculated the cells in r²SCAN+rVV10 at one k-point, without spin. A learned potential proposes how the ions follow a strain or a field, and directions in which it slides are pinned. That can leave one cell's modulus a fifth too high. The moduli are Voigt's averages, an upper bound. Neighbours are counted within 1.32 times the cation's usual distance to its three nearest anions, and their means are over the cations. The mean bond length averages each kind of bond's median. The formation energy is from the elements' crystals and molecules, with no correction. The electrons' responses are plain r²SCAN's. The spectrum is of independent electrons on a finer mesh, with the empty bands raised by HSE06's shift. Tauc's line is fitted where α is 30,000 to 200,000 per cm, and no gap is given where it ends well below the cells' lowest transitions. The index is at 633 nm, from ε∞ in a finite field, with that spectrum's dispersion.", "check_against_measurements": {"summary": "Against measurements on dense films and bulk glasses of oxides and oxynitrides, this method's mean error, and its root-mean-square error in a change, were: density 1% low and 5% (45 cases); Young's modulus 18% low and 21% (29 cases); index 1% high and 3% (34 cases); dielectric constant κ 3% low and 37% (76 cases); Tauc gap 13% low and 23% (31 cases, and 1 with no value). Over amorphous materials of all sorts, they were 1% high and 2% for 50 bond lengths, and 1% high and 13% for 53 coordination numbers. No formation energy or thermal conductivity was compared.", "properties": {"density": {"bar": "met", "least_change_taken_as_resolved": "12%"}, "Young's modulus": {"bar": "missed, with an error in a change of 21% (23% among films), against a bar of 11% and 64% for predicting no change", "least_change_taken_as_resolved": "26%"}, "refractive index": {"bar": "missed, with an error in a change of 4.1% among films, against a bar of 3.5% and 19% for predicting no change", "least_change_taken_as_resolved": "7%"}, "dielectric constant κ": {"bar": "missed, with an error in a change of 37% (45% among films), against a bar of 15% and 90% for predicting no change", "least_change_taken_as_resolved": "57%"}, "Tauc gap": {"bar": "missed, with an error in a change of 23%, against a bar of 9% and 39% for predicting no change", "least_change_taken_as_resolved": "26%"}, "mean bond length": {"bar": "missed, with an error in a change of 2.7% among films, against a bar of 2% and 22% for predicting no change", "least_change_taken_as_resolved": "4%"}, "mean coordination number": {"bar": "missed, with an error in a change of 13% (15% among films), against a bar of 10% and 69% for predicting no change", "least_change_taken_as_resolved": "17%"}}}, "atoms_in_the_cell": {"B": 6, "O": 67, "Si": 29}, "density_g_per_cm3": 2.125, "youngs_modulus_gpa": 42.12, "mean_coordination": 3.8, "mean_bond_length_angstrom": 1.585, "formation_energy_ev_per_atom": -2.893, "static_dielectric_constant": 3.677, "refractive_index": 1.454, "tauc_gap_ev": 8.575, "bulk_modulus_gpa": 33.829, "shear_modulus_gpa": 16.294, "electronic_dielectric_constant": 2.094, "hse06_gap_between_levels_at_gamma_ev": 7.198, "failures": [], "structure_from_the_learned_potential": {"cubic_cell_side_angstrom": 11.519, "positions_angstrom": {"B": [[10.088, 8.579, 4.666], [3.316, 1.103, 0.61], [1.164, 3.557, 10.751], [9.182, 3.398, 7.825], [10.494, 11.02, 5.423], [9.977, 11.165, 1.389]], "O": [[2.895, 0.512, 4.408], [10.487, 9.873, 4.69], [0.502, 4.221, 9.76], [4.646, 7.49, 6.445], [2.417, 6.548, 10.914], [10.096, 5.97, 10.066], [6.98, 3.03, 11.044], [4.801, 5.211, 10.581], [5.597, 3.272, 8.825], [6.891, 0.996, 9.358], [10.357, 9.856, 1.575], [6.583, 9.124, 4.922], [3.045, 8.088, 1.465], [10.168, 4.344, 7.92], [2.171, 10.363, 2.475], [4.944, 4.906, 5.745], [9.528, 2.972, 11.383], [6.943, 6.594, 5.722], [9.138, 2.559, 6.756], [2.575, 7.627, 7.993], [5.811, 5.759, 8.042], [2.005, 8.138, 3.831], [8.993, 8.159, 5.355], [9.255, 9.375, 8.682], [1.419, 3.407, 3.19], [10.857, 2.68, 4.728], [0.61, 2.518, 11.426], [0.661, 0.921, 3.216], [3.591, 4.661, 3.572], [11.503, 11.215, 6.326], [8.112, 5.365, 11.518], [3.708, 0.93, 10.988], [10.853, 7.668, 3.968], [3.007, 9.643, 6.226], [10.758, 0.537, 0.692], [6.722, 11.478, 0.284], [10.662, 2.736, 2.123], [6.614, 10.338, 2.605], [0.781, 7.545, 6.055], [8.231, 2.539, 4.313], [6.651, 1.471, 2.47], [0.509, 7.772, 0.879], [0.44, 9.136, 8.005], [7.237, 8.503, 7.392], [8.924, 11.209, 10.475], [3.337, 4.892, 8.764], [4.458, 2.477, 4.993], [7.865, 7.401, 9.788], [4.265, 9.709, 8.211], [9.548, 0.453, 5.191], [4.118, 0.58, 6.759], [6.859, 9.857, 9.655], [10.963, 9.42, 10.653], [8.229, 3.288, 8.791], [1.176, 5.718, 4.273], [4.383, 9.269, 3.452], [9.423, 7.674, 0.405], [5.425, 11.47, 4.607], [11.018, 11.363, 8.884], [8.815, 0.113, 1.94], [6.08, 3.852, 3.556], [1.993, 11.309, 8.048], [2.432, 3.922, 11.088], [0.299, 6.404, 8.292], [2.94, 1.254, 1.858], [8.014, 3.643, 1.904], [1.903, 5.693, 1.795]], "Si": [[10.721, 2.168, 0.609], [0.824, 7.274, 4.494], [3.156, 5.2, 10.388], [0.508, 10.741, 7.78], [3.688, 8.501, 7.222], [8.845, 6.62, 10.826], [3.369, 10.819, 7.366], [7.77, 8.752, 8.886], [7.252, 2.857, 3.073], [1.001, 7.669, 7.626], [2.155, 0.359, 3.0], [11.01, 5.214, 8.998], [7.203, 0.094, 1.819], [10.061, 10.354, 9.696], [2.041, 4.888, 3.194], [2.931, 8.972, 2.823], [4.975, 4.753, 8.991], [10.716, 8.655, 0.534], [8.172, 3.781, 0.317], [9.444, 2.075, 5.259], [0.138, 2.46, 3.35], [5.585, 6.167, 6.49], [6.918, 2.607, 9.479], [5.729, 10.035, 3.915], [4.755, 3.967, 4.452], [4.257, 0.904, 5.178], [1.955, 7.035, 0.878], [7.295, 11.269, 10.314], [7.462, 8.132, 5.831]]}}, "structure_relaxed_by_dft": {"cubic_cell_side_angstrom": 11.509, "positions_angstrom": {"B": [[10.093, 8.568, 4.657], [3.335, 1.115, 0.595], [1.17, 3.545, 10.734], [9.168, 3.394, 7.822], [10.503, 11.011, 5.423], [9.959, 11.159, 1.397]], "O": [[2.894, 0.514, 4.395], [10.494, 9.861, 4.698], [0.512, 4.226, 9.753], [4.643, 7.485, 6.434], [2.4, 6.542, 10.905], [10.106, 5.979, 10.07], [6.962, 3.015, 11.033], [4.798, 5.213, 10.571], [5.574, 3.266, 8.812], [6.88, 0.989, 9.337], [10.326, 9.845, 1.593], [6.584, 9.105, 4.918], [3.046, 8.078, 1.462], [10.15, 4.343, 7.929], [2.156, 10.338, 2.484], [4.935, 4.897, 5.747], [9.517, 2.96, 11.354], [6.946, 6.58, 5.72], [9.133, 2.552, 6.753], [2.576, 7.626, 7.983], [5.808, 5.761, 8.038], [2.021, 8.104, 3.834], [9.0, 8.148, 5.353], [9.247, 9.379, 8.677], [1.419, 3.397, 3.174], [10.847, 2.684, 4.718], [0.611, 2.501, 11.398], [0.652, 0.913, 3.207], [3.588, 4.659, 3.566], [11.504, 11.214, 6.336], [8.104, 5.348, 11.492], [3.752, 0.997, 10.966], [10.854, 7.658, 3.947], [3.006, 9.65, 6.221], [10.745, 0.529, 0.689], [6.707, 11.475, 0.285], [10.656, 2.734, 2.105], [6.606, 10.332, 2.603], [0.776, 7.56, 6.049], [8.221, 2.533, 4.31], [6.626, 1.477, 2.473], [0.499, 7.767, 0.893], [0.44, 9.134, 8.015], [7.237, 8.492, 7.385], [8.908, 11.204, 10.476], [3.326, 4.898, 8.753], [4.468, 2.473, 4.967], [7.865, 7.392, 9.776], [4.276, 9.705, 8.202], [9.552, 0.452, 5.186], [4.111, 0.596, 6.754], [6.848, 9.845, 9.649], [10.94, 9.414, 10.66], [8.198, 3.288, 8.774], [1.174, 5.7, 4.285], [4.381, 9.256, 3.456], [9.403, 7.663, 0.419], [5.424, 11.448, 4.619], [11.012, 11.364, 8.894], [8.799, 0.134, 1.939], [6.085, 3.869, 3.552], [2.001, 11.303, 8.062], [2.438, 3.916, 11.08], [0.295, 6.4, 8.275], [2.937, 1.226, 1.84], [8.018, 3.626, 1.895], [1.895, 5.692, 1.799]], "Si": [[10.712, 2.158, 0.592], [0.824, 7.26, 4.493], [3.15, 5.201, 10.381], [0.513, 10.741, 7.789], [3.689, 8.501, 7.212], [8.839, 6.611, 10.82], [3.374, 10.821, 7.369], [7.766, 8.745, 8.879], [7.245, 2.859, 3.07], [0.998, 7.668, 7.621], [2.146, 0.349, 2.991], [11.005, 5.212, 8.995], [7.187, 0.102, 1.821], [10.051, 10.353, 9.698], [2.036, 4.88, 3.193], [2.932, 8.954, 2.826], [4.965, 4.752, 8.98], [10.694, 8.648, 0.553], [8.161, 3.766, 0.307], [9.438, 2.072, 5.255], [0.134, 2.456, 3.338], [5.583, 6.161, 6.482], [6.897, 2.6, 9.465], [5.73, 10.019, 3.915], [4.755, 3.969, 4.443], [4.255, 0.903, 5.169], [1.946, 7.033, 0.881], [7.279, 11.261, 10.306], [7.471, 8.119, 5.824]]}}, "run_times": ["melt and quench on the learned potential PET-MAD-S 1.6 (with VASP's single points, to correct its pressure), 3 runs (99 to 102 atoms): 2,491 to 2,743 s each on 4 vCPUs (Intel Xeon).", "r²SCAN+rVV10 relaxation in VASP, 6 runs (99 to 102 atoms): 306 to 498 s each on 16 vCPUs (AMD EPYC).", "r²SCAN response to a field in VASP, 4 runs (99 to 102 atoms): 847 to 1,536 s each on 16 vCPUs (AMD EPYC).", "r²SCAN+rVV10 force constants in VASP, 4 runs (99 to 102 atoms): 443 to 759 s each on 16 vCPUs (AMD EPYC, Intel Xeon).", "r²SCAN+rVV10 elastic constants in VASP, 6 runs (99 to 102 atoms): 660 to 1,003 s each on 16 vCPUs (AMD EPYC, Intel Xeon).", "HSE06 levels in VASP, 4 runs (99 to 102 atoms): 112 to 170 s each on 16 vCPUs (AMD EPYC).", "r²SCAN optical spectrum in VASP, 4 runs (99 to 102 atoms): 359 to 588 s each on 16 vCPUs (AMD EPYC, Intel Xeon).", "melt and quench on the learned potential PET-MAD-S 1.6, 3 runs (102 atoms): 3,012 to 5,733 s each on 4 vCPUs (AMD EPYC, Intel Xeon).", "r²SCAN response to a field in VASP (again, by damped steps, as the Born charges had missed their sum rule), 3 runs (102 atoms): 1,572 to 2,538 s each on 16 vCPUs (AMD EPYC)."]}